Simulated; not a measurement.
{"formula": "In4Ga2Bi", "space_group": "Cmmm", "property": "optical response and colour of a metal", "method": {"name": "r²SCAN", "program": "dft", "known_error": "In our tests on 21 metals, its reflectance near 633 nm missed the measured one by 4 percentage points in the median, but by 19 to 28 in copper, TiN and AuAl₂, and in an earlier test by 38 in VN."}, "notes": ["The spectrum is that of independent particles, without local fields or spin–orbit coupling. The free electrons' damping isn't calculated, but taken as 0.1 eV. The transitions between bands are smeared by 0.1 eV, and their lifetimes, which would smooth peaks and dips, are left out.", "A reflectance is a flat surface's at normal incidence, and the colour is that of its mirror reflection in daylight. They and ε are means over polarisations. The film is free-standing and has that mean ε, and the sunlight is AM1.5G. The sphere is far smaller than the wavelength, and a value for a range is a mean over photon energy.", "The lowest plasmon is taken as the first energy at which ε₁ rises through zero with an ε₂ under 2, or under 5 if that zero is sharp. The strongest peak of energy loss can lie far higher. Over 8 eV ε₁ often grazes zero, so the plasmon can be many eV wide, and another zero could have counted. Its energy hasn't been tested against measurement."], "caution": "The crystal's structure or ground state is in some doubt; see the notes after the results.", "values": {"unscreened_plasma_energy_of_free_electrons_eV": 7.26, "least_unscreened_plasma_energy_over_polarisations_eV": 6.62, "polarisation_of_plasmon_and_onset": "along a", "lowest_plasmon_eV": 12.11, "interband_onset_eV": null, "reflectance_percent": {"450 nm": 84, "550 nm": 82, "633 nm": 80, "650 nm": 80}, "permittivity_at_633_nm": {"ε1": -34, "ε2": 33}, "interband_ε2": {"0.5 eV": 138, "0.75 eV": 88, "1 eV": 56, "1.25 eV": 52, "1.5 eV": 46, "2 eV": 30, "3 eV": 8.3, "5 eV": 2.1}, "plasmonic_quality_−ε1/ε2_at_633_nm": 1.0, "colour_CIELAB": {"L*": 93, "a*": -1, "b*": -1, "C*": 1}, "sunlight_absorbed_by_an_opaque_piece_percent": 18, "daylight_through_a_10_nm_film_percent": 11, "width_of_hyperbolic_range_eV": 0.0, "absorption_of_a_small_sphere_in_water_um2_per_um3": {"400 to 700 nm": 5.5, "700 to 1350 nm": 2.0}, "mean_interband_ε2_from_800_to_2500_nm": 70}, "structure": {"cell": {"a": 4.112, "b": 20.715, "c": 4.196}, "sites": [["In", "4i", 0, 0.0754, 0], ["In", "4j", 0, 0.329, 0.5], ["Ga", "4i", 0, 0.2113, 0], ["Bi", "2c", 0.5, 0, 0.5]], "relaxed_in": "r²SCAN", "starting_structure": "a calculated one from the Alexandria database"}, "ground_state": {"method": "r²SCAN", "program": "dft", "energy_above_hull_meV_per_atom": 87, "magnetic_order": "none"}, "notes_on_the_results": {"notes": ["The free electrons' plasma energy is 7.26 eV (7.7 along a, 6.6 along b and 7.5 along c). The plasmon is given for light polarised along a, where the crystal conducts best. With the transitions between bands, the lowest plasmon lies at 12.11 eV, where that polarisation's ε₁ rises through zero and ε₂, with the free electrons' part, is 0.25.", "For light polarised along a, the ε₂ of the transitions between bands is already over 1 at 0.3 eV, the lowest energy that is looked at, so no onset is given. A clear window, in which it stays under 1 just above the plasmon, is looked for only where the plasmon lies under 5 eV.", "At 633 nm, depending on the polarisation, it reflects 80% along a, 84% along b and 77% along c, a contrast of 7 points.", "The absorption of a small sphere of it in water has no strong, clear peak between 0.5 and 5 eV, but rises to 104 μm² per μm³ by 5 eV. The sphere's plasmon needs ε₁ near −3.5 and a small ε₂.", "The remaining notes are on the crystal's structure and ground state.", "The crystal's relaxation moved far from the starting structure."]}, "run_times": {"this_property": ["r²SCAN single point with independent-particle optics (7 atoms, 432 k-points, 99 bands, k·p interpolation between the k-points): 1.8 min on 4 vCPUs (AMD EPYC)."]}}